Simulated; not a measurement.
{"formula": "CoGe2F6", "space_group": "C2/c", "property": "effective masses", "method": {"name": "r²SCAN+U without spin–orbit coupling or phonons, as the bare bands' conductivity masses, averaged over each edge's carriers at 300 K", "program": "The DFT code and BoltzTraP2 26.3.1"}, "notes": ["A carrier's mass is the harmonic mean over directions.", "The distance to the next band is the least at one k-point, among the states within 0.1 eV of the edge.", "A density-of-states mass is that of one band with both spins which would hold as many carriers.", "The moments are held in their order, which a real crystal may have lost at 300 K. Another order, even of nearly the same energy, can halve or double a heavy mass.", "Values are capped at 50 mₑ. A heavier mass is only rough, and the interpolation's noise can make it far too light.", "These masses can depend strongly on the U, and with the same U two codes differed by a quarter in one of our tests. Real carriers in such a crystal may hop as small polarons, which are left out.", "Coordinates of k are in the reciprocal axes of the conventional cell.", "The remaining notes are on the crystal's structure and ground state.", "In our tests on five chlorides and bromides, the gap in r²SCAN with a U was up to 1.5 eV too narrow. We have tested no fluoride, whose gap may be several eV too narrow.", "r²SCAN+U can choose the wrong magnetic order, or give one to a crystal that really has none."], "caution": "Some of these results are doubtful; see the notes after them.", "structure": {"cell": {"a": 9.169, "b": 11.004, "c": 5.476, "beta": 105.49}, "sites": [["Co", "4e", 0, 0.0704, 0.25], ["Ge", "8f", 0.1526, 0.3711, 0.141], ["F", "8f", 0.1074, 0.3701, 0.4518], ["F", "8f", 0.1188, 0.0658, 0.6206], ["F", "8f", 0.1381, 0.2007, 0.1487]], "relaxed_in": "r²SCAN+U (U = 2.3 eV on Co)", "starting_structure": "a calculated one from the Alexandria database"}, "values": {"electron_mass_mₑ": "over 50", "electron_masses_by_direction_mₑ": {"at 4° from the normal to the ab plane": 36, "along b": "over 50", "at 4° from a": "over 50"}, "electron_density_of_states_mass_mₑ": 13, "effective_density_of_conduction_states_at_300_K_per_cm3": 1.2e+21, "conduction_bottom_at": "zone-boundary point k = (0, 1, 0)", "distance_to_the_next_conduction_band_of_its_spin_eV": 0.0, "distance_to_the_conduction_bottom_of_the_other_spin_eV": 0.73, "hole_mass_mₑ": 7.8, "hole_masses_by_direction_mₑ": {"at 4° from a": 5.3, "at 4° from the normal to the ab plane": 8.8, "along b": 12}, "hole_density_of_states_mass_mₑ": 8.8, "effective_density_of_valence_states_at_300_K_per_cm3": 6.5e+20, "valence_top_at": "near k = (0.6, 0, 0.19)", "distance_to_the_next_valence_band_of_its_spin_eV": 0.0, "distance_to_the_valence_top_of_the_other_spin_eV": 0.02}, "ground_state": {"method": "r²SCAN+U", "program": "dft", "energy_above_hull_meV_per_atom": 113, "magnetic_order": "ferromagnetic", "kind_of_order_is_decided_in_this_method": false}, "notes_on_the_results": {"notes": ["Electrons, whose edge lies at the zone-boundary point k = (0, 1, 0): 36.1 mₑ at 4° from the normal to the ab plane, 88 along b and 120 at 4° from a, with a harmonic mean of 63. Their density-of-states mass, that of one band with both spins which would hold as many carriers as all their valleys do, is 13.4 mₑ. At the edge's own wavevector, the next band of its spin lies 0.09 eV higher. Among the states within 0.1 eV of the edge, that vertical distance falls to zero. The other spin's edge lies about 0.73 eV higher.", "The remaining notes are on the crystal's structure and ground state.", "The magnetic order is undecided, since the lowest states are too close to rank with confidence."], "on_the_method": {"known_error": "We have no test on magnets or on bands as narrow as its electrons' and holes', whose masses depend strongly on the functional and the U, and whose real carriers often hop as small polarons."}}, "run_times": {"this_property": ["r²SCAN+U single point with band energies, 7 runs (18 atoms, 160 k-points, spin-polarised): from 17 s (bands at 1 k-point) to 54 s (bands at 320 k-points) on 16 vCPUs (AMD EPYC), summing to 4.0 min.", "BoltzTraP2, band interpolation and Boltzmann transport (18 atoms, 13 bands, 604 irreducible k-points): 42 s on 4 vCPUs (Intel Xeon).", "Together these used 66 vCPU-minutes."]}}